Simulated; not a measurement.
{"property": "capture of carriers at a defect's level", "host": "β-Si₃N₄", "formula": "Si3N4", "space_group": "P6_3/m", "defect": "B on a site of Si next to an interstitial H", "symbol": "B_Si–H_i", "level": "(-1/-2)", "method": "Every value is calculated by DFT, and not measured, in our plane-wave PAW DFT code. Each is under its method's name: the screened hybrid HSE06; DD-r²SCAN, which is r²SCAN with a share of 1/ε∞ = 0.248 of unscreened exact exchange; the middle-range hybrid HISS; or plain r²SCAN, whose gap is too narrow. The cell has 168 sites, on r²SCAN's lattice, with one mean-value k-point and smooth cutoffs centred on 480 eV (HSE06 and HISS) and 510 eV (DD-r²SCAN and r²SCAN). Each charge's start came from a search of many sites, shapes and spins in r²SCAN and HSE06, on an earlier build. HSE06 relaxed those starts. To find two states that a downhill path joins, one charge's structure is then given the other charge and relaxed. Each method relaxed both states at those spins, and followed each along the line through the minima, with closed shells kept unpolarised. Lower electronic states were searched for at both minima's structures, and not at the other points. The points take a looser SCF tolerance than the default, which moved a test's energy by under 0.2 meV. Where the carrier leaves its orbital on the defect, the difference of the two curves is extended as a straight line. Levels have Kumagai and Oba's correction (Phys. Rev. B 89, 195205), and count from that method's own band edges. The ions beyond the cell are added, as a second vibration that a point charge displaces, to the relaxation energies, Huang–Rhys factors, light, barriers and cross-sections. Cross-sections follow Alkauskas, Yan and Van de Walle (Phys. Rev. B 90, 075202), on each method's anharmonic curves. All take HSE06's electron–phonon coupling with the bands within 26 meV of the edge, uncorrected for the cell's charge, and a point charge's Sommerfeld factor at HSE06's harmonic mean mass. That analysis is by our own code. There is no spin–orbit coupling, dispersion term, vibrational entropy or narrowing of the gap by vibrations.", "lab_check": {"result": "This kind missed most of the marks that were set before it was compared with measurements. Only its levels passed. The figures are HSE06's, mostly for Si, Ge and GaN, and no gate oxide or silicon nitride was checked.", "levels": "Passed in HSE06 and DD-r²SCAN, and missed in the other two. 55 of 57 were found, and missed by 0.13 eV on average (10% of the gap), and by up to 0.67. DD-r²SCAN's missed by 0.13, HISS's by 0.18 and r²SCAN's by 0.28. Differences within a host missed by 0.14 eV, which is 90% of their mean size, though those over 0.2 eV had the right sign in 93% of pairs. The only three in oxides (Ga₂O₃ and ZnO) were all about 0.4 eV too shallow (34 to 71% of their depth). HSE06's gaps of GaN and AlN are 8% too narrow, and the other hybrids' 5 to 16% too wide. Oxides' gaps may be further off.", "relaxation_energies": "Missed. 20 were too large by 0.17 eV on average (53% of the measured mean), as an offset and not a factor, and the other hybrids' were larger still. In GaN about 0.07 eV of that comes from how the measured ones are defined. Changes within a host were good to 28%, and those over 0.1 eV had the right sign in 96% of pairs. Ten phonon energies were 37% too low, largely as they leave out the ions beyond the cell.", "light": "Missed. All 16 energies were too low, by 0.45 eV on average (17%; DD-r²SCAN's missed by 12% and HISS's by 11%) and by up to 1.3 in ZnO, though changes over 0.2 eV within a host all had the right sign. Ten widths in GaN were within 11% on average, but their order was unreliable.", "cross_sections": "Missed badly. 30 of 44 got a value. The 16 that release under three times their relaxation energy were off by a median factor of 10, and by up to 10⁵. The other 14 were off by a median factor of about 6,000, and by up to 10¹⁰ or more, nearly all too low, as were all 7 at attractive centres.", "barriers": "Missed. The cross-sections' own had a value for only 11, which missed by 0.02 eV on average, or as much as their size. Of the 16 classical barriers on the curves, 8 were under 0.1 eV, and the rest were 0.12 to 2.3 eV. So a high barrier or a small cross-section here doesn't show that the real capture is slow."}, "known_error": "A random sample, of 69 levels of 25 defects, was repeated in HSE06 in a cell about twice as large, at one k-point. In gaps over 2 eV the levels moved by 0.3% of the gap on average, the relaxation energies by 1.5% of their mean and the barriers by 5% of theirs. In narrower gaps those were 1.3%, 7% and 27%, the last mostly in a few cases. Cross-sections typically moved under twofold, but at worst by over 10⁵ (in Ge). By the later, fuller set of those repeats, about one in nine distances between the minima, and one in seven Huang–Rhys factors, moved by 10% or more. Searching 26 crossings in all coordinates changed their barriers by about 20% of their mean, and lowered 5 by over 0.1 eV. In a small cell, VASP's HSE06 repeated 172 sums of the two relaxation energies to 0.3% of their mean in the wider gaps, and to 0.5% in the narrower. In one more it ended in another electronic state, and was 55% higher. A barrier that rests on an extended curve is rough. Searching 61 defects again, with three times the random moves, found a lower state at 7 of their 183 stable charges (4%).", "definitions": "Q is the mass-weighted distance along the straight line from the higher charge's minimum (x = 0) to the lower's (x = 1). A charge's relaxation energy is its energy at the other's structure above its own minimum. Its phonon energy is from the cell's curvature along Q about that minimum, and its Huang–Rhys factor counts the phonons in its relaxation. A barrier on the curves is the least classical energy at which the two states meet, with the carrier at its band's edge. Tunnelling or a crossing off the line can make a real activation energy far lower, and a repulsive centre's field adds to it. Marcus's is (released − λ)²/4λ, for the mean relaxation energy λ, where the two are within twofold. A capture is inverted if it releases more than the final charge's relaxation energy. Light's energies are vertical ones, between the level and that band's edge. They're given where they lie in the gap and both charges keep the carrier on the defect, and don't show that it glows. A width is at half height, for a Gaussian. It takes one vibration along the line for all those in the cell, and so is narrower than they would give wherever soft and stiff ones both take part. A cross-section is for direct capture by many phonons alone, into one final structure, and is the coefficient over √(3kT/m), with the density-of-states mass. It leaves out capture through excited or hydrogen-like states, other vibrations, Auger capture and light, so a real one can be far larger. The carrier is taken to be in its band, though many oxides trap holes by themselves. A host's atom between the sites, with an empty site beside it, has sometimes just swung aside by about 1 Å, with its bonds whole. A small v is a vacancy.", "notes_with_values_in_HSE06_unless_they_name_another_method": ["Some of these results are doubtful; see the notes after them."], "band_gap_eV": {"HSE06": 5.77, "DD-r²SCAN": 6.95, "HISS": 6.62, "r²SCAN": 4.99}, "level_above_valence_band_eV": {"HSE06": 3.22, "DD-r²SCAN": 3.91, "HISS": 3.84, "r²SCAN": 2.66}, "distance_between_the_minima_u½Å": {"HSE06": 2.91, "DD-r²SCAN": 2.92, "HISS": 2.88, "r²SCAN": 2.95}, "longest_move_of_an_atom_Å": {"HSE06": 0.85, "DD-r²SCAN": 0.84, "HISS": 0.83, "r²SCAN": 0.85}, "part_of_each_relaxation_energy_from_ions_beyond_the_cell_eV": 0.21, "states": [{"charge": -1, "net_spin_μB": 1, "structure_in_HSE06": "One H lies between the sites, with 7 N at 2.35 to 2.80 Å and 3 Si at 2.57 to 2.78 Å. One B lies on a 4-fold site of Si, with 4 N at 1.60 to 1.62 Å. Those two atoms are 2.96 Å apart.", "relaxation_energy_eV": {"HSE06": 2.08, "DD-r²SCAN": 2.3, "HISS": 2.41, "r²SCAN": 1.92}, "phonon_energy_meV": {"HSE06": 53, "DD-r²SCAN": 55, "HISS": 56, "r²SCAN": 53}, "Huang_Rhys_factor": {"HSE06": 37.0, "DD-r²SCAN": 40.0, "HISS": 41.0, "r²SCAN": 34.0}}, {"charge": -2, "net_spin_μB": 0, "structure_in_HSE06": "One H lies between the sites, with 1 Si at 1.54 Å. One B lies on a 4-fold site of Si, with 4 N at 1.61 to 1.62 Å. Those two atoms are 3.73 Å apart.", "relaxation_energy_eV": {"HSE06": 1.71, "DD-r²SCAN": 1.72, "HISS": 1.73, "r²SCAN": 1.66}, "phonon_energy_meV": {"HSE06": 106, "DD-r²SCAN": 106, "HISS": 107, "r²SCAN": 104}, "Huang_Rhys_factor": {"HSE06": 16.0, "DD-r²SCAN": 16.0, "HISS": 16.0, "r²SCAN": 16.0}}], "electron_capture": {"reaction": "B_Si–H_i(-1) + e⁻ → B_Si–H_i(-2)", "centre": "repulsive", "energy_released_eV": {"HSE06": 2.55, "DD-r²SCAN": 3.04, "HISS": 2.78, "r²SCAN": 2.33}, "Marcus's_barrier_eV": {"HSE06": 0.06, "DD-r²SCAN": 0.13, "HISS": 0.06, "r²SCAN": 0.04}, "emitted_light_eV": {"HSE06": 0.83, "DD-r²SCAN": 1.32, "HISS": 1.05, "r²SCAN": 0.66}, "its_width_at_0_K_eV": {"HSE06": 0.46, "DD-r²SCAN": 0.47, "HISS": 0.47, "r²SCAN": 0.46}, "absorbed_light_that_frees_the_carrier_eV": {"HSE06": 4.63, "DD-r²SCAN": 5.33, "HISS": 5.19, "r²SCAN": 4.25}, "doubts_on_the_cross_section": "With the coupling at B_Si–H_i(-1) instead, HSE06 gives 1.3e-22 cm².", "direct_multiphonon_cross_section_at_300_K_cm²": {"HSE06": 4.6e-20, "DD-r²SCAN": 9.5e-23, "HISS": 3.4e-21, "r²SCAN": 2.9e-19}, "its_range_among_the_hybrids_in_decades": 2.7, "in_HSE06": {"coupling_eV_per_u½Å": 0.023, "coupling_taken_at": "B_Si–H_i(-2)", "Sommerfeld_factor_at_300_K": 0.0019, "coefficient_at_300_K_cm³_per_s": 6.4e-13, "cross_section_cm²": {"150 K": 5.7e-21, "450 K": 1.5e-19}, "its_activation_energy_near_300_K_eV": 0.07}}, "hole_capture": {"reaction": "B_Si–H_i(-2) + h⁺ → B_Si–H_i(-1)", "centre": "attractive", "energy_released_eV": {"HSE06": 3.22, "DD-r²SCAN": 3.91, "HISS": 3.84, "r²SCAN": 2.66}, "barrier_rests_on_an_extended_curve_in": "HSE06, DD-r²SCAN, HISS and r²SCAN", "barrier_on_the_curves_eV": {"r²SCAN": "0.2 to 0.4, by where the extension begins"}, "Marcus's_barrier_eV": {"HSE06": 0.23, "DD-r²SCAN": 0.45, "HISS": 0.38, "r²SCAN": 0.11}, "emitted_light_eV": {"HSE06": 1.14, "DD-r²SCAN": 1.62, "HISS": 1.43, "r²SCAN": 0.74}, "its_width_at_0_K_eV": {"HSE06": 0.61, "DD-r²SCAN": 0.65, "HISS": 0.68}, "absorbed_light_that_frees_the_carrier_eV": {"HSE06": 4.93, "DD-r²SCAN": 5.63, "HISS": 5.57, "r²SCAN": 4.33}, "doubts_on_the_cross_section": "With the coupling at B_Si–H_i(-2) instead, HSE06 gives 8.9e-18 cm². An attractive centre often captures much faster through its hydrogen-like states.", "direct_multiphonon_cross_section_at_300_K_cm²": {"HSE06": 1.9e-15, "DD-r²SCAN": 1.2e-17, "HISS": 1.6e-16}, "its_range_among_the_hybrids_in_decades": 2.2, "in_HSE06": {"coupling_eV_per_u½Å": 0.04, "coupling_taken_at": "B_Si–H_i(-1)", "Sommerfeld_factor_at_300_K": 41.0, "coefficient_at_300_K_cm³_per_s": 2.2e-08, "cross_section_cm²": {"150 K": 3.5e-15, "450 K": 1.6e-15}, "its_activation_energy_near_300_K_eV": -0.02}}, "agreement_between_methods": {"the_level_lies": {"in the gap's upper half": "HSE06, DD-r²SCAN, HISS and r²SCAN"}, "the_lower_barrier_on_the_curves_is": {"the electron's": "HSE06, DD-r²SCAN and HISS"}, "the_electron's_capture_is": {"inverted": "HSE06, DD-r²SCAN, HISS and r²SCAN"}, "the_hole's_capture_is": {"inverted": "HSE06, DD-r²SCAN, HISS and r²SCAN"}, "range_of_λ_among_the_hybrids_as_percent_of_its_mean": 9}, "atoms_in_HSE06": {"orbital_that_takes_the_carrier": "By Löwdin's projections at x = 0.5 and one k-point, which can make like atoms differ, it has 66% on H1 (mostly s), 7% on N6 (mostly p) and 6% on Si1 (mostly p), and 2% on the half of the atoms that is furthest from the defect.", "bonds_and_near_distances_that_change_most_Å_from_-1_to_-2": ["Si1–H1 2.781 → 1.541", "Si1–N10 1.731 → 1.998", "N9–Si3 1.734 → 1.779", "Si1–N8 1.738 → 1.777", "Si1–N7 1.735 → 1.774", "N8–Si2 1.736 → 1.701"], "columns": "atom | place at x = 0, in Å from the defect's middle | move to x = 1, in Å | moments at x = 0 and 1, in μB | Bader charges likewise", "nearest_atoms": ["H1 | -1.09 -0.72 0.70 | -0.62 -0.58 0.06 | 0.60 0.00 | -0.03 -0.74", "B1 | 1.09 0.72 -0.70 | -0.01 -0.01 0.01 | 0.01 0.00 | 2.25 2.25", "N1 | 2.55 1.36 -0.70 | 0.00 0.00 0.00 | 0.00 0.00 | -2.33 -2.33", "N2 | 0.29 1.15 -2.04 | 0.00 -0.01 0.00 | 0.00 0.00 | -2.32 -2.32", "N3 | 1.26 -0.89 -0.69 | -0.02 -0.01 0.00 | 0.01 0.00 | -2.32 -2.32", "N4 | 0.31 1.17 0.65 | -0.01 -0.01 0.00 | 0.07 0.00 | -2.31 -2.33", "N5 | -0.10 -2.98 0.75 | 0.02 -0.07 0.00 | 0.04 0.00 | -2.39 -2.38", "N6 | -3.58 -0.58 0.75 | -0.23 0.08 0.00 | 0.04 0.00 | -2.39 -2.38", "Si1 | -3.37 -2.31 0.76 | 0.34 0.22 0.00 | 0.02 0.00 | 3.19 3.12", "N7 | -2.53 -2.77 -0.69 | -0.01 -0.10 -0.07 | 0.01 0.00 | -2.39 -2.39", "N8 | -2.52 -2.76 2.21 | -0.01 -0.10 0.07 | 0.01 0.00 | -2.39 -2.39", "Si2 | -3.35 -2.31 3.66 | -0.01 -0.02 0.00 | 0.00 0.00 | 3.19 3.19", "N9 | -7.74 -2.99 0.74 | 0.04 0.01 0.00 | 0.00 0.00 | -2.39 -2.38", "N10 | -4.96 -2.99 0.76 | 0.12 0.05 0.00 | 0.00 0.00 | -2.39 -2.33", "Si3 | -6.35 -1.95 0.75 | 0.11 0.00 0.00 | 0.00 0.00 | 3.19 3.17"]}, "curves_in_HSE06": {"columns": "x | Q in u½Å | the cell's energy in eV above its own minimum, of B_Si–H_i(-1) | of B_Si–H_i(-2). Brackets mark a point that the curve leaves out, as one charge's electrons are changing their state there or before it, and a dash one that wasn't obtained.", "points": ["-0.85 | -2.48 | 2.629 | 5.492", "-0.65 | -1.88 | 1.424 | 3.907", "-0.44 | -1.28 | 0.622 | 2.764", "-0.23 | -0.67 | 0.160 | 1.999", "0.00 | 0.00 | 0.000 | 1.506", "0.12 | 0.36 | 0.042 | 1.333", "0.25 | 0.73 | 0.161 | 1.186", "0.38 | 1.09 | 0.343 | 1.031", "0.50 | 1.45 | 0.572 | 0.844", "0.62 | 1.82 | 0.833 | 0.615", "0.75 | 2.18 | 1.120 | 0.355", "0.88 | 2.55 | 1.448 | 0.116", "1.00 | 2.91 | 1.878 | 0.000", "1.15 | 3.34 | (2.686) | 0.292", "1.20 | 3.50 | – | 0.631", "1.28 | 3.73 | – | 1.454", "1.35 | 3.94 | – | 2.670"]}, "host_crystal": {"primitive_cell_Å": ["0.0000 0.0000 -2.9061", "3.8027 -6.5865 0.0000", "-7.6055 0.0000 0.0000"], "supercell_matrix": [[0, 2, 1], [0, 1, -1], [-4, -1, 0]], "nearest_image_Å": 13.2, "means_over_directions_in_r²SCAN": {"optical_permittivity": 4.02, "static_permittivity": 7.75, "mean_longitudinal_optical_phonon_meV": 130}, "masses_of_one_band_and_valley_in_HSE06": {"electron": {"density_of_states": 0.71, "harmonic_mean": 0.47}, "hole": {"density_of_states": 1.0, "harmonic_mean": 0.96}}}, "notes_on_the_results": {"notes_with_values_in_HSE06_unless_they_name_another_method": ["B_Si–H_i(-1) is never the lowest charge (a negative U), by at least 1.02 eV: 0 and -2 are equal at 4.10 eV from the valence band's edge.", "This B_Si–H_i(-2) lies 0.14 eV above the lowest that was found at that charge, and so is metastable. The level between the two charges' lowest states is at 3.08 eV from the valence band's edge.", "In B_Si–H_i(-2) the parts have moved apart.", "In the search for starts this pair at -2 lay above its separated parts at every Fermi level, so there it isn't bound, and would last only while they can't move.", "In HSE06, DD-r²SCAN, HISS and r²SCAN an atom moves by over 0.6 Å, so one straight vibration describes the change only roughly.", "In r²SCAN the range of the hole's barrier includes an extension from a point at which two orbitals seem to mix, which tends to be too high.", "In r²SCAN the carrier changes its orbital on the defect between the minima. The curves keep to one orbital, so barriers beyond that change are less sure."]}, "run_times": ["HSE06 relaxation and search for lower electronic states in our DFT code, 3 runs (169 atoms): 21 to 31 s each on one H200.", "HSE06 relaxation and search for lower electronic states in our DFT code (169 atoms): 17 s on one H100.", "HSE06 in our DFT code: both charges' relaxations, the points of both curves, and the searches for lower electronic states (169 atoms): 156 s on one H200.", "HSE06 relaxation of the perfect supercell, and band edges in the primitive cell, in our DFT code (168 atoms): 27 s on one H200.", "HSE06 electron–phonon couplings with the band edges in our DFT code (169 atoms): 89 s on one H200.", "DD-r²SCAN in our DFT code: both charges' relaxations, the points of both curves, and the searches for lower electronic states (169 atoms): 225 s on one H200.", "DD-r²SCAN relaxation of the perfect supercell, and band edges in the primitive cell, in our DFT code (168 atoms): 17 s on one H200.", "HISS in our DFT code: both charges' relaxations, the points of both curves, and the searches for lower electronic states (169 atoms): 200 s on one H100.", "HISS relaxation of the perfect supercell, and band edges in the primitive cell, in our DFT code (168 atoms): 37 s on one H200.", "r²SCAN in our DFT code: both charges' relaxations, the points of both curves, and the searches for lower electronic states (169 atoms): 342 s on 32 vCPUs (AMD EPYC).", "r²SCAN relaxation of the perfect supercell, and band edges in the primitive cell, in our DFT code (168 atoms): 12 s on 32 vCPUs (AMD EPYC)."]}